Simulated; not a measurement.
{"material": "amorphous Sc₁O₁.₂₉N₀.₁₄ on Si", "family": "amorphous insulators on silicon, germanium and other cubic channels", "design": {"channel": "Si", "host": "Sc", "guest": null, "share": 0.3, "nitrogen": 0.1}, "what": "band alignment of amorphous Sc₁O₁.₂₉N₀.₁₄ and Si(001), as the mean of 9 stacks", "method": "A stack is periodic, with two abrupt interfaces on Si(001), and has no native oxide, interlayer or hydrogen. No fixed charge is added. The insulator has just enough extra anions to take the electrons of the faces' cut bonds. The insulator was melted and quenched between the faces by the learned potential PET-MAD, with every mass set to 25 u, under restraints that keep the channel whole, its back bonds free of anions, the anions apart and the film unpolarised. Then r²SCAN relaxed it for up to about eight steps at one k-point, with the channel's inner planes held, and lined up the two sides by the potentials at their atoms. The insulator's edges are medians over 6 cells of the glass alone, which PET-MAD quenched and r²SCAN relaxed. They are from PBE0 with 1/ε∞ of exact exchange, in one snapshot of PET-MAD's zero-point and 300 K vibrations. The channel's edges are HSE06's at r²SCAN's lattice, with the valence edge raised as spin–orbit coupling raises r²SCAN's. The code is our DFT code, but for the channel's lattice and spin–orbit shift and the glass's ε∞, which are VASP's. VASP is version 6.6.1, in our patched build r9 for the channel, and our patched build r10 for the permittivity. Stacks and cells of the glass are tested by their structures, with limits of our own, and those that fail are left out of the means. A stack fails if no chain of bonds leads through its insulator, if it holds a molecule of N₂, or if it partly crystallised. A cell of the glass fails for either of the last two reasons, and also counts as partly crystallised if neighbouring cations' bond-order vectors q₆ overlap by over 0.5 on average. One with a bond between two anions is also run in r²SCAN on 2×2×2 k-points, and fails unless it has a gap of at least 0.5 eV there. Any that fail several tests are counted under only one. The method's own check against measurements was made without these tests. In 1 of the 6 cells of the glass that count, the conduction edge passes over a different number of empty levels in the snapshot than at rest, so its shift with the vibrations is partly a change of level. PET-MAD gives forces in two ways, as the gradient of its energy and by a quicker direct prediction, which needn't agree with it. The glass alone was quenched with the gradient. The stacks, and the glasses in the method's own check against measurements, were quenched with the direct forces. On average, the middles of the stacks' films are 95% as dense as the glass. In 3 of the 9 stacks that count, the potential bends inside the channel as if that had lost electrons to the film. The optical permittivity is from r²SCAN in VASP.", "check_against_measurements": {"summary": "This method failed its check, against internal photoemission from one group on 12 channels and photoemission from seven groups on silicon. Between channels, a change in the insulator's conduction edge over the channel's valence edge was 0.68 eV off (root mean square), where 0.5 was allowed and predicting no change gives 0.70. A change of insulator was 0.69 eV off for electrons, against 0.64, and 0.87 for holes, against 0.92. Without silica, both were about twice as far off as predicting no change. Against internal photoemission, the conduction edges of insulators other than silica lay 0.5 eV too low on silicon, on average, and 0.5 eV too high on germanium. Barriers for holes were 0.7 eV too high on average, and Al₂O₃'s and HfO₂'s on silicon 0.9 to 2.3 eV too high. Nine of the alloy channels weren't compared, SiGe among them. The channel's gap, which the barrier for electrons subtracts, is unchecked, as are the density, the permittivity and the bonds.", "properties": {}}, "caveats": ["The potential feels no long-range field, and it sets where the ions near the interface end up, and so the interface's dipole. Melting eight pairs again in r²SCAN moved their mean barriers by up to 0.7 eV, and the standard errors leave that out.", "A stack has a gap if r²SCAN gives it over 0.3 eV at its one k-point. The others are averaged in, and the mean is unsound if they are the majority.", "By our own rule, a cell is partly crystallised if its cations' strongest Bragg peak is over half a perfect crystal's. Glassy ones have 0.15 to 0.4 of it, and some lie between.", "The hybrid's gaps of these glasses can miss those of real films by about 2 eV either way. Silica's is 9.9 eV against a measured 8.9 (Afanas'ev and Stesmans, 2000)."], "percent_of_stacks_with_a_gap": 77.778, "channel_gap_ev": 1.117, "values": {"electron_barrier_ev": null, "hole_barrier_ev": null, "insulator_gap_ev": 4.837, "density_g_cm3": 3.642, "optical_permittivity": 4.44}, "standard_errors_of_sampling": {"electron_barrier_ev": null, "hole_barrier_ev": null, "insulator_gap_ev": 0.082, "density_g_cm3": 0.033, "optical_permittivity": 0.056}, "standard_deviation_between_stacks_ev": null, "with_the_glass_edges_from": {"r2scan": {"electron_barrier_ev": null, "hole_barrier_ev": null}, "hse06": {"electron_barrier_ev": null, "hole_barrier_ev": null}, "dielectric_dependent_pbe0_at_rest": {"electron_barrier_ev": null, "hole_barrier_ev": null}}, "tests_of_the_structures": {"stacks": {"calculated": 10, "passed": 9, "partly_crystallised": 1}, "cells_of_the_glass": {"calculated": 6, "passed": 6}}, "definitions": "The barrier for holes is the channel's valence edge less the insulator's, and that for electrons is the insulator's conduction edge less the channel's. By our own rule, the glass's valence edge passes over one filled level for every 20 anions, which in oxides usually puts it 0.2 to 0.7 eV under the highest, and with nitrogen can put it further. Its conduction edge passes over up to as many empty levels that are spread over fewer than ten atoms.", "notes_on_the_results": {"why_null": "Values of electron_barrier_ev, hole_barrier_ev and standard_deviation_between_stacks_ev that aren't known to be sound are left out."}, "run_times": ["r²SCAN and HSE06 on the channel's crystal in our DFT code (8 atoms): 26 s on 16 vCPUs (Intel Xeon).", "melt and quench of the insulator on the channel with PET-MAD, 10 runs (222 atoms): 523 to 1,394 s each on 16 vCPUs (AMD EPYC, Intel Xeon).", "r²SCAN relaxation of the stack in our DFT code, 10 runs (222 atoms): 98 to 248 s each on 16 vCPUs (AMD EPYC, Intel Xeon).", "melt, quench and vibrations of the glass with PET-MAD, on its energy's gradient, 6 runs (107 atoms): 2,991 to 4,789 s each on 4 vCPUs (AMD EPYC).", "r²SCAN relaxation of the glass in our DFT code, 6 runs (107 atoms): 149 to 299 s each on 16 vCPUs (AMD EPYC, Intel Xeon).", "levels of the glass in our DFT code, once with HSE06 and twice with dielectric-dependent PBE0, 6 runs (107 atoms): 268 to 497 s each on 16 vCPUs (AMD EPYC, Intel Xeon)."]}